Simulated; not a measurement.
{"formula": "Ca2MnAl2Si4BO16", "space_group": "P-1", "property": "effective masses", "method": {"name": "r²SCAN+U without spin–orbit coupling or phonons, as the bare bands' conductivity masses, averaged over each edge's carriers at 300 K", "program": "The DFT code and BoltzTraP2 26.3.1"}, "notes": ["A carrier's mass is the harmonic mean over directions.", "The distance to the next band is the least at one k-point, among the states within 0.1 eV of the edge.", "The moments are held in their order, which a real crystal may have lost at 300 K. Another order, even of nearly the same energy, can halve or double a heavy mass.", "Values are capped at 50 mₑ. A heavier mass is only rough, and the interpolation's noise can make it far too light.", "These masses can depend strongly on the U, and with the same U two codes differed by a quarter in one of our tests. Real carriers in such a crystal may hop as small polarons, which are left out.", "The remaining notes are on the crystal's structure and ground state.", "In our tests on oxides, the gap in r²SCAN with a U missed measured ones by 0.5 eV on average, and was about as often too wide as too narrow.", "r²SCAN+U can choose the wrong magnetic order, or give one to a crystal that really has none."], "caution": "Some of these results are doubtful; see the notes after them.", "structure": {"cell": {"a": 7.167, "b": 8.994, "c": 9.205, "alpha": 88.15, "beta": 76.69, "gamma": 82}, "sites": [["Ca", "2i", 0.1863, 0.4227, 0.1025], ["Ca", "2i", 0.245, 0.8894, 0.6605], ["Mn", "2i", 0.2277, 0.6132, 0.4135], ["Al", "2i", 0.0519, 0.2417, 0.7999], ["Al", "2i", 0.353, 0.076, 0.9351], ["Si", "2i", 0.2173, 0.2636, 0.4497], ["Si", "2i", 0.2183, 0.9765, 0.2765], ["Si", "2i", 0.3006, 0.507, 0.7489], ["Si", "2i", 0.3587, 0.7318, 0.9826], ["B", "2i", 0.4644, 0.2111, 0.6333], ["O", "2i", 0.0203, 0.9357, 0.2467], ["O", "2i", 0.0619, 0.3111, 0.6041], ["O", "2i", 0.1003, 0.1848, 0.993], ["O", "2i", 0.1225, 0.4276, 0.8501], ["O", "2i", 0.1369, 0.1299, 0.3745], ["O", "2i", 0.2071, 0.6812, 0.1309], ["O", "2i", 0.2273, 0.6342, 0.6405], ["O", "2i", 0.2375, 0.4018, 0.3374], ["O", "2i", 0.2849, 0.8841, 0.9002], ["O", "2i", 0.3276, 0.1423, 0.7444], ["O", "2i", 0.3246, 0.8551, 0.3815], ["O", "2i", 0.3794, 0.0032, 0.1273], ["O", "2i", 0.3924, 0.5844, 0.8712], ["O", "2i", 0.4255, 0.1881, 0.4848], ["O", "2i", 0.4338, 0.2558, 0.9819], ["O", "2i", 0.4631, 0.3747, 0.6583]], "relaxed_in": "r²SCAN+U (U = 1.7 eV on Mn)", "starting_structure": "a calculated one from the Materials Project"}, "values": {"electron_mass_mₑ": "over 50", "electron_masses_by_direction_mₑ": {"at 2° from [110]": "over 50", "at 14° from c": "over 50", "at 25° from [1−10]": "over 50"}, "electron_density_of_states_mass_mₑ": 19, "effective_density_of_conduction_states_at_300_K_per_cm3": 2e+21, "distance_to_the_next_conduction_band_of_its_spin_eV": 0.0, "hole_mass_mₑ": "over 50", "hole_masses_by_direction_mₑ": {"at 17° from b": "over 50", "at 21° from [10−1]": "over 50", "at 14° from [101]": "over 50"}, "hole_density_of_states_mass_mₑ": 21, "effective_density_of_valence_states_at_300_K_per_cm3": 2.4e+21, "distance_to_the_next_valence_band_of_its_spin_eV": 0.0}, "ground_state": {"method": "r²SCAN+U", "program": "dft", "energy_above_hull_meV_per_atom": 77, "magnetic_order": "antiferromagnetic"}, "notes_on_the_results": {"notes": ["Electrons: 62 mₑ at 2° from [110], 1200 at 14° from c and 2000 at 25° from [1−10], with a harmonic mean of 170. Their density-of-states mass, with all bands and valleys, is 18.5 mₑ. At the edge's own wavevector, the next band of its spin lies 0.03 eV higher. Among the states within 0.1 eV of the edge, that vertical distance falls to zero.", "Holes: 220 mₑ at 17° from b, 270 at 21° from [10−1] and 800 at 14° from [101], with a harmonic mean of 320. Their density-of-states mass, with all bands and valleys, is 20.7 mₑ. At the edge's own wavevector, the next band of its spin lies 0.02 eV lower. Among the states within 0.1 eV of the edge, that vertical distance falls to zero.", "The gap of these bands, 0.26 eV, is well under HSE06's, 1.40, but HSE06 can overstate the gaps of such compounds, so either may be the nearer.", "The real crystal may be a metal, without these band edges.", "The magnetic cell is twice as large as the crystal's primitive cell. That folds the bands, so the next band can be the same one, brought from another wavevector.", "The interpolation failed our checks on a uniform k-mesh of 48 points, so these masses are from one of 144, with any finer points near the band edges.", "A check of the slopes at some points suggests that the interpolation makes the holes about 9% too heavy."], "on_the_method": {"known_error": "We have no test on magnets or on bands as narrow as its electrons' and holes', whose masses depend strongly on the functional and the U, and whose real carriers often hop as small polarons."}}, "run_times": {"this_property": ["r²SCAN+U single point with band energies, 14 runs (104 atoms, 40 k-points, spin-polarised): from 1.8 min (bands at 1 k-point) to 14 min (bands at 160 k-points) on 16 vCPUs, summing to 86 min.", "BoltzTraP2, band interpolation and Boltzmann transport, 2 runs (104 atoms, 12 bands): 2 s (95 irreducible k-points) and 3 s (26 irreducible k-points) on 4 vCPUs.", "Together these used 23 vCPU-hours."]}}